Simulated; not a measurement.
{"fragment": "Al(CH3)2Cl", "formula": "AlC2H6Cl", "covered_by": "Al*, 12 in the cell, or 12.8 a nm²", "face": "NiAl(110)", "about": "Part of a network of reactions for the thermal atomic layer deposition of NiAl on itself. The slab was cut from the crystal at rev-vdW-DF2's lattice (a = 2.881 Å), and is 6.2 Å thick, with its lowest 50% of atoms held and Al and Ni outermost. In rev-vdW-DF2 it had the lowest surface energy of 8 endings of 5 low-index faces that aren't polar, each in its smallest cell, at chemical potentials midway between those of the film's equilibria with its two neighbouring solids. In rev-vdW-DF2's tests of this slab with Cl, CO and an adatom, a finer k-mesh than the energies' moved an energy of adsorption by up to 0.02 eV (1.2%), a wider cell (where the site was the same) by 0.01 eV (1.1%), and more held layers by 0.04 eV (2.9%), where the percentages are of those energies' mean size.", "method": "Plane-wave PAW DFT in our DFT code. rev-vdW-DF2 made the structures and vibrations, from starts that learned potentials proposed, and r²SCAN+rVV10, optB88-vdW and RPBE are single points on those structures. optB88-vdW is close kin to rev-vdW-DF2, so their agreement shows little. RPBE has no dispersion, so it binds large fragments too weakly, to the slab and to each other. A star marks what is adsorbed. Energies are electronic, with no zero-point energy unless they say so. PET-MAD ran with D3 dispersion. The slab is Al32Ni32, with its lowest 32 atoms held, in a cell of 0.94 nm² by 25 Å, with a dipole correction. Its k-mesh is 2×2 shifted for structures and 3×3 for energies, which are extrapolated from a Gaussian smearing of 0.2 eV. Each energy had a search for lower electronic states. rev-vdW-DF2's also tested for a magnet, and the other methods have spin only where it found one. In a bond or a structure the slab's atoms are marked (s) and the layer's (l), and z is from the slab's highest atom under the layer alone. Atoms count as bonded within 1.22 times the sum of their covalent radii plus 0.1 Å, and hollows of different stacking aren't told apart. Wavenumbers are with the slab held still, so by the reduced mass the stretch of a bond to one of its atoms is too low, by up to about half where that atom is much the lighter. The layer is held still too, so the stretch of a heavy atom's bond to one of its light atoms can be several times too low. The layer serves as the surface. Its atoms stay near their places in the lowest arrangement found in which all touch the slab, and none of the slab's moves by over about 1.8 Å. Each energy is taken against that layer alone. Whatever the equation names is added to the whole layer. Whether such a layer would form, or last at a process's temperature, isn't tested here.", "the_layer_alone_in_rev-vdW-DF2": {"copies_by_their_bonds": {"Al to 2 Al and 2 Ni": 8, "Al to 2 Al": 4}, "contacts_of_bonding_length_between_copies": {"Al–Al": 24}}, "known_errors": ["Against 9 binding energies of H, O and small molecules on Ru, Rh and Ir, derived from measurements, the mean absolute error was 0.33 eV (29% of the mean size) in rev-vdW-DF2, 0.49 (43%) in r²SCAN+rVV10, 0.33 (29%) in optB88-vdW and 0.29 (25%) in RPBE. In rev-vdW-DF2, all of them were too strong. RPBE's error is mostly that of NH₃ and two alkanes, which it binds too weakly or not at all. In rev-vdW-DF2, 7 differences between them of over 0.2 eV (0.61 on average) were 25% off, and 100% had the right sign. So rev-vdW-DF2 missed our pass mark (0.2 eV and 25%, with differences under 50% off and 85% right in sign). Trends between faces are barely tested. No measured case had a halogen, a precursor or a large ligand, or was on Mo or a compound.", "In all 26 whole reactions that were checked against tabulated enthalpies (of metal halides, carbonyls and RuO₄), all four methods put the way from the gaseous precursor to the film too far uphill, by a mean 1.6 to 1.9 eV a molecule (47% to 57% of the mean size). Their spread doesn't show this error, and how it's shared among the steps is unknown.", "That check is of clean faces. Among spectators only two values were checked, water's binding among O on Ru and CO's barrier to burning among O on Rh (with 0.44 of a layer, against the measured 0.5), and the mean absolute error was 0.18 eV (20% of the mean size) in rev-vdW-DF2, 0.33 (37%) in r²SCAN+rVV10, 0.18 (21%) in optB88-vdW and 0.27 (30%) in RPBE. These are too few for a pass.", "A lower arrangement may exist. A fragment that is no step's reactant has seldom had such a start.", "Of 161 random states and tops on covered faces, a search twice as long from another seed found one lower by over 0.1 eV for 29 (18%), by 1.12 eV at most, and only a higher one for 25. It found one for 1 of the 2 that had none.", "In 14 random cases with no spin in the narrower cells, VASP's r²SCAN+rVV10 gave the saddles' heights over their two ends within 0.008 eV of this program's on average (1.0% of their mean size), and 0.04 eV at worst."], "search": "The learned potential PET-MAD relaxed 112 starts, and then 64 changes to the lowest. The starts brought the free molecule down onto the layer, and as that could bond its centre to the surface, 48 more were docked. Another learned potential relaxed the lowest again, with more starts. DFT relaxed 5 of the proposed structures.", "reaction": "Al(CH3)2Cl(g) → Al(CH3)2Cl*", "its_energy_eV": {"covered": {"rev-vdW-DF2": -1.2, "r²SCAN+rVV10": -1.25, "optB88-vdW": -1.27, "RPBE": -0.49, "range": "0.78 eV, 74% of their mean size (0.07 eV without RPBE)", "signs": "agree"}, "clean": {"rev-vdW-DF2": -1.16, "r²SCAN+rVV10": -1.28, "optB88-vdW": -1.21, "RPBE": -0.26}}, "rise_from_the_clean_face_eV": {"rev-vdW-DF2": -0.04, "r²SCAN+rVV10": 0.03, "optB88-vdW": -0.06, "RPBE": -0.23, "range": "0.26 eV, of values near zero (0.09 eV without RPBE)", "signs": "too near zero to tell"}, "in_rev-vdW-DF2": {"bonded": "Al to 2 Al; Cl to 1 Al", "bonded_on_the_clean_face": "Al to 1 Al and 1 Ni; Cl to 1 Al", "bonds_to_the_slab_Å": {"Al1–Al(l)": [2.79, 3.13], "Cl10–Al(l)": [2.28]}, "own_bonds_Å": {"Al1–C2": 1.97, "Al1–C6": 1.97, "Al1–Cl10": 2.44}, "bader_charge_e": -0.35, "bader_charges_e": {"Al1": 2.0, "C2": -0.71, "C6": -0.71, "Cl10": -0.87}, "work_function_eV": {"the_layer_alone": 4.4, "with_it": 4.63}, "structure_Å": "Al1 0.00 0.00 4.69; C2 1.20 -1.33 5.52; H3 1.27 -1.11 6.60; H4 0.84 -2.36 5.41; H5 2.22 -1.28 5.09; C6 -0.10 1.85 5.37; H7 0.87 2.37 5.28; H8 -0.87 2.45 4.87; H9 -0.35 1.80 6.44; Cl10 -2.21 -0.76 5.39; Al(l) -2.60 -0.82 3.15; Al(l) -0.18 -0.69 1.99"}, "run_times": ["a search for a fragment's layers with the learned potential PET-MAD (84 atoms): 852 s on 16 vCPUs (AMD EPYC).", "anneals by molecular dynamics, and relaxations with a learned potential, and not DFT (76 atoms): 113 s on one shared H100.", "relaxations with a learned potential, and not DFT, 2 runs (76 to 86 atoms): 1 to 34 s each on one shared H100.", "rev-vdW-DF2 relaxation of a slab in our DFT code, 10 runs (76 to 86 atoms): 21 to 292 s each on 16 vCPUs (AMD EPYC, Intel Xeon).", "rev-vdW-DF2 single point on a slab in our DFT code, with a search for lower electronic states, 5 runs (76 to 86 atoms): 26 to 178 s each on 16 vCPUs (AMD EPYC).", "a search for a fragment's poses with the learned potential PET-MAD (86 atoms): 1,210 s on 16 vCPUs (Intel Xeon).", "r²SCAN+rVV10 single point on a slab in our DFT code, with a search for lower electronic states, 2 runs (76 to 86 atoms): 98 to 225 s each on 16 vCPUs (AMD EPYC, Intel Xeon).", "optB88-vdW single point on a slab in our DFT code, with a search for lower electronic states, 2 runs (76 to 86 atoms): 43 to 80 s each on 16 vCPUs (Intel Xeon).", "RPBE single point on a slab in our DFT code, with a search for lower electronic states, 2 runs (76 to 86 atoms): 23 to 24 s each on 16 vCPUs (AMD EPYC).", "rev-vdW-DF2 force constants of an adsorbate by finite differences in our DFT code, 2 runs (86 atoms): 276 to 555 s each on 16 vCPUs (AMD EPYC)."]}